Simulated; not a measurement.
{"formula": "BaNiSn2", "space_group": "R-3m", "property": "relaxed structure and formation energy", "method": {"name": "r²SCAN", "program": "dft", "known_error": "On alloys and other crystals with few anions or none in our tests, it missed measured formation enthalpies by 0.05 eV per atom and volumes by 1.5% on average. Its competing phases and elements may have used any of our builds. Put on one zero, their energies agreed within 0.13 meV per atom in nine of ten, but about one magnetic run in fifty ended in another state."}, "notes": ["A learned potential took the relaxation's first steps, and DFT finished it. No distortion of lower symmetry was looked for, except any that an order of spins or orbitals brings, so the crystal may be unstable against one.", "The values with spin–orbit coupling rest on a further run, with no atom moved. All the others leave it out.", "The hull is built from a list of measured and predicted phases of these elements, in the same method. Most of those were relaxed by a learned potential and then loosely by DFT, which in a few left the potential's cell as it was.", "In our tests the cohesive energies of 22 transition metals missed by 0.4 eV per atom on average, and a compound carries its elements' errors in proportion.", "The states at the Fermi level are averaged over about 0.1 eV.", "The formation energy is relative to bcc Ba, ferromagnetic fcc Ni and grey Sn.", "r²SCAN puts grey tin, the reference for Sn, about 0.1 eV per atom too far below white tin, the metal (against the real difference in Mehl et al., arXiv:2010.07168). So a metal's formation energy can be about 0.1 eV too high for each Sn atom, as our fit to measured intermetallics also finds, with a wide scatter. That changes its energy above the hull only where elemental Sn is a competing phase."], "values": {"formation_energy_eV_per_atom": -0.492, "energy_above_hull_meV_per_atom": 53, "cohesive_energy_eV_per_atom": 3.8, "band_gap_eV": 0.0, "states_at_fermi_level_per_eV_per_atom": 0.41, "unenhanced_sommerfeld_coefficient_mJ_per_K2_per_mol_of_atoms": 0.96, "density_g_per_cm3": 6.63, "volume_Å3_per_atom": 27.14, "magnetic_order": "none", "formation_energy_with_spin_orbit_eV_per_atom": -0.492, "band_gap_with_spin_orbit_eV": 0.0, "states_at_fermi_level_with_spin_orbit_per_eV_per_atom": 0.41, "dimensions_of_bonding": 3, "is_polar": false, "nearest_neighbours_Å": {"Ni–Sn": 2.67, "Ba–Sn": 3.5}, "neighbours": {"Ba": "6 Sn at 3.50 Å, 6 Ni at 4.13 Å and 6 Ba at 4.39 Å [2 more Sn at 4.10 Å]", "Ni": "6 Sn at 2.67 Å", "Sn": "3 Ni at 2.67 Å, 3 Sn at 3.04 Å and 3 Ba at 3.50 Å [1 more Ba at 4.10 Å]"}, "lowest_mixture_of_other_formulas": [{"formula": "Ni3Sn2", "space_group": "Pnma", "share_of_atoms": 0.417, "formation_energy_eV_per_atom": -0.215, "structure_is_from": "the Materials Project"}, {"formula": "BaSn", "space_group": "Cmcm", "share_of_atoms": 0.333, "formation_energy_eV_per_atom": -0.846, "structure_is_from": "the Materials Project"}, {"formula": "BaSn2", "space_group": "P-3m1", "share_of_atoms": 0.25, "formation_energy_eV_per_atom": -0.696, "structure_is_from": "the Materials Project"}], "energy_above_that_mixture_meV_per_atom": 53}, "structure": {"cell": {"a": 4.386, "c": 19.547}, "sites": [["Ba", "3a", 0, 0, 0], ["Ni", "3b", 0, 0, 0.5], ["Sn", "6c", 0, 0, 0.2098]], "relaxed_in": "r²SCAN", "before_relaxation": {"source": "a calculated one from the Alexandria database", "space_group": "R-3m", "cell": {"a": 4.424, "c": 19.626}, "sites": [["Ba", "3a", 0, 0, 0], ["Ni", "3b", 0, 0, 0.5], ["Sn", "6c", 0, 0, 0.2105]]}}, "notes_on_the_results": {"notes": ["Another structure of this formula, one built by analogy with a form of SrNiSn₂, in space group Cmcm, lies 22 meV per atom below the crystal. That structure has a formation energy of −0.515 eV per atom and 26.2 Å³ per atom, and is listed with 8 atoms in its primitive cell. On its own mesh of k-points, that structure's gap is zero in r²SCAN.", "No lower state came from starting with parallel or opposed spins."]}, "run_times": {"relaxation_and_ground_state": ["The learned potential PET-OMat, first guess at the structure, which DFT may not use (4 atoms): 11 s on 4 vCPUs (AMD EPYC).", "r²SCAN single point, 9 runs: from 6 s (4 atoms, 338 k-points, light settings) to 17 s (8 atoms, 160 k-points, spin-polarised, light settings) on 4 vCPUs (Intel Xeon), summing to 92 s.", "r²SCAN single point (8 atoms, 196 k-points, spin-polarised, light settings): 9 s on 16 vCPUs (Intel Xeon).", "r²SCAN relaxation (4 atoms, 392 k-points, 5 steps): 20 s on 4 vCPUs (Intel Xeon).", "r²SCAN relaxation (4 atoms, 2,048 k-points, 5 steps): 20 s on 16 vCPUs (Intel Xeon).", "r²SCAN single point with band energies (4 atoms, 500 k-points, bands at 213 k-points): 14 s on 4 vCPUs (Intel Xeon).", "r²SCAN single point with density of states (4 atoms, 1,323 k-points): 17 s on 4 vCPUs (Intel Xeon).", "r²SCAN+SOC single point with density of states (4 atoms, 1,323 k-points): 25 s on 16 vCPUs (Intel Xeon).", "Together these used 25 vCPU-minutes."]}}